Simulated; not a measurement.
{"formula": "V2O5", "space_group": "Pnma", "property": "lattice thermal conductivity", "of": {"temperature_K": 300}, "method": {"name": "the phonons' Boltzmann equation with three-phonon, four-phonon and isotope scattering, and wave-like tunnelling between branches, on forces from r²SCAN+rVV10", "program": "The DFT code, phono3py 4.13 and FourPhonon 1.3, with our own scripts for the force constants", "known_error": "In our tests near 300 K, some in PBEsol, crystals that were too anharmonic for this method or had imaginary modes came out at 0.3 to 4 times the measured value."}, "notes": ["An element's sites are numbered in the order in which the structure lists them.", "Wavevectors q are in the reciprocal axes of the conventional cell.", "The remaining notes are on the crystal's structure and ground state.", "A crystal with this formula and space group has been made, but this one began from another, predicted structure, and needn't have the same arrangement of atoms.", "In our tests on thirteen oxides of pentavalent V, the gap in r²SCAN was from 13% narrower than the measured one to 30% wider, and more often wider."], "caution": "Some of these results are doubtful; see the notes after them.", "values": {"conductivity_W_per_m_K": null}, "structure": {"cell": {"a": 9.038, "b": 5.846, "c": 7.62}, "sites": [["V", "4c", 0.079, 0.25, 0.1822], ["V", "4c", 0.3211, 0.25, 0.8452], ["O", "4c", 0.192, 0.25, 0.7076], ["O", "4c", 0.2435, 0.25, 1.0592], ["O", "4c", 0.4378, 0.25, 0.4423], ["O", "8d", 0.0757, 0.4958, 0.316]], "relaxed_in": "r²SCAN+rVV10", "starting_structure": "a calculated one from the Materials Project"}, "ground_state": {"method": "r²SCAN+rVV10", "program": "dft", "energy_above_hull_meV_per_atom": 55, "magnetic_order": "none"}, "notes_on_the_results": {"notes": ["The conductivity isn't settled, since the calculation gives its phonons a mean width of 9.2% of their frequencies, which is too wide for the method, whose limit is 8%. That width may be the method's error, since the crystal has stiff bonds, with phonons up to 1101 cm⁻¹, and where such bonds swing, as in a molecular ion, this method can overstate four-phonon scattering. Without four-phonon scattering, whose calculated rates are unsure once they are so high, the mean width would be 3.9%. The fitted force constants give no imaginary phonon.", "Much of the heat would pass by tunnelling between modes, which this method overestimates in a crystal of weakly bound layers, chains or molecules. The solution itself came to 1.05 W/(m K), as a mean over directions. That and the figures below may be far off, and count as no values. In our tests, crystals that were too anharmonic mostly came out at 0.4 to 0.9 times their measured conductivities, but CuI at 4 times. The force constants were fitted to the forces in 50 randomly displaced supercells, with Born charges found by perturbation theory with r²SCAN.", "By direction, the solution came to 0.83 W/(m K) along a, 1.43 along b and 0.88 along c. The lowest isn't settled, since much of it is tunnelling between modes, which this method overestimates across weakly bound layers or chains.", "The heat capacity is 2.05 MJ/(m³ K). In displacements as large as classical thermal motion's, the cubic forces are 16% of the harmonic ones. The strongest bonds set that figure, which says little of a loosely held atom. Over all the modes, most of which carry little heat, the phonons' widths are on average 9.2% of their frequencies, and would be 3.9% without four-phonon scattering. Four-phonon collisions make 38% of the scattering of those that carry the heat.", "Half of the heat is carried by phonons below 125 cm⁻¹, and nine tenths below 832, in a spectrum that reaches 1101 and whose widest gap runs from 359 to 453. Half is carried by free paths of over 2.2 nm, in modes that hold 2.6% of the heat capacity. Half is carried by phonons that are faster than 1.9 km/s, and half by those that live longer than 0.61 ps. These medians follow whichever modes still carry the heat, so more scattering can raise them.", "By frequency, in steps of 100 cm⁻¹ from zero, the shares of the heat are 47, 13, 5, 4, 1, 3, 0, 13 and 12%, with 2% above 900. By branch, counted from the lowest at each wavevector, the first 6 carry 10, 12, 6, 1, 4 and 2%, and the other 78 together 64%.", "These are the 8 modes with the largest shares of the heat on this mesh of 175 wavevectors, each with its number of equivalent wavevectors, its frequency, speed and lifetime, and their joint share: branch 2 at q = (1/5, 1/7, 0), ×4, 24 cm⁻¹, 2.2 km/s, 6.4 ps, 2.0%; branch 2 at q = (0, 1/7, 0), ×2, 15 cm⁻¹, 2.0 km/s, 13 ps, 1.9%; branch 5 at q = (1/5, 1/7, 1/5), ×8, 53 cm⁻¹, 2.7 km/s, 2.1 ps, 1.8%; branch 1 at q = (1/5, 1/7, 0), ×4, 21 cm⁻¹, 1.9 km/s, 7.4 ps, 1.8%; branch 2 at q = (1/5, 0, 0), ×2, 15 cm⁻¹, 2.0 km/s, 12 ps, 1.6%; branch 70 at q = (2/5, 1/7, 0), ×4, 751 cm⁻¹, 13 km/s, 0.54 ps, 1.5%; branch 2 at q = (1/5, 0, 1/5), ×4, 21 cm⁻¹, 1.9 km/s, 6.3 ps, 1.5%; branch 70 at q = (1/5, 1/7, 0), ×4, 818 cm⁻¹, 17 km/s, 0.33 ps, 1.4%. The modes nearest Γ also stand for the longer waves that the mesh misses, so their shares, and those of the lowest frequencies, depend on the mesh. The four-phonon rates are sampled at random, so the lifetime and share of a mode that is scattered mostly that way can be far off.", "It would be 48% higher without four-phonon scattering, 1% higher with one isotope of each element, and the same by relaxation times, which treat every collision as resisting the flow. Tunnelling between modes gives 45% of it, or 0.47 W/(m K), which is left out of the shares of the heat above. Our own correction for the longest sound waves, which phono3py's mesh samples poorly, gives 4% of the conductivity. In grains of 100 nm, whose walls scatter every phonon, it is 1.02 W/(m K), or 97% as much. Of the heat in those grains, tunnelling aside, half is carried below 136 cm⁻¹ and nine tenths below 833, and the lowest three branches carry 26%. Tunnelling isn't calculated again for the mean values without four-phonon scattering, with one isotope of each element and in grains, but is held at 0.47 W/(m K).", "By the fitted force constants, the lowest optical mode at Γ is 42 cm⁻¹, moving the atoms mostly along b, with 59% of its kinetic energy on V (30% on V1 and 28% on V2) and 41% on O (16% on O4 and 10% on O3); and the lowest mode of the waves that double the cell, at q = (0, 1/2, 1/2), is 25 cm⁻¹, with 54% of its kinetic energy on O (22% on O3 and 14% on O4) and 46% on V (26% on V1 and 20% on V2). Under 40 cm⁻¹ the fit can be off by tens of cm⁻¹, and can hide a weak instability.", "At 300 K its phonons are strongly damped. Heat then also shifts their frequencies, which is left out, and can change the value by a third or more. The widths and the four-phonon share may be too high, and the conductivity too low, since the crystal has stiff bonds, with phonons up to 1101 cm⁻¹, and where such bonds swing, as in a molecular ion, this method can overstate four-phonon scattering.", "A separate calculation of its harmonic spectrum, by frozen waves, found no imaginary mode at its own wavevectors.", "The remaining notes are on the crystal's structure and ground state.", "The crystal's relaxation moved far from the starting structure.", "The crystal lies 55 meV per atom above another structure of this formula, one from our own calculations in space group P4/n.", "Another structure of this formula, a measured one (COD 2020756) in space group Pmmn, lies 42 meV per atom below the crystal."]}, "run_times": {"this_property": ["Drawing of randomly displaced supercells: 2 s on 4 vCPUs (AMD EPYC).", "r²SCAN+rVV10 single point, 54 runs: from 10 s (112 atoms, 2 k-points) to 49 s (140 atoms, 6 k-points) on 16 vCPUs (AMD EPYC), summing to 20 min.", "r²SCAN DFPT permittivity and Born charges with their ground state (28 atoms, 24 k-points, further k-points of its own for the field's response): 23 s on 16 vCPUs (AMD EPYC).", "phono3py and FourPhonon, phonon Boltzmann transport with three-phonon scattering and randomly sampled four-phonon processes, after a fit of force constants to given forces (28 atoms, 175 three-phonon q-points): 5.4 min on 16 vCPUs (AMD EPYC).", "Together these used 7.0 vCPU-hours."]}}